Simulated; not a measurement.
{"series": "Capture at the levels of Ge_Si–Te_Si in silicon", "what_changes": "the charge", "about": "These values are gathered from the members' own records, and the series may have further members that aren't given here. A pair of members is compared in the methods that have both. The methods disagree on it if two put it in opposite orders, each by more than any stated margin, and it's otherwise too close to tell if one is within that margin. Signs are counted likewise. A percentage is null where the mean size is within the margin. Agreement between methods doesn't show that they're right.", "quantities": [{"quantity": "the level above the valence band, in eV", "methods_and_checks": ["DFT, in supercells of 120 to 224 sites, with the screened hybrid HSE06, r²SCAN with 1/ε∞ of exact exchange (DD-r²SCAN), the middle-range hybrid HISS and plain r²SCAN. Each has its own band edges and its own curves, along the line between the two charges' minima. A small v is a vacancy. HSE06's levels passed their lab check, missing 55 measured ones, mostly in Si, Ge and GaN, by 0.13 eV on average (10% of the gap), while HISS's and r²SCAN's failed it. HSE06's differences within a host missed by 0.14 eV, nearly their own mean size, its only three in oxides were about 0.4 eV too shallow, and no gate oxide or silicon nitride was checked."], "members": [{"member": "(+2/+1)", "HSE06": 0.75, "DD-r²SCAN": 0.69, "HISS": 1.03, "r²SCAN": 0.41}, {"member": "(+1/0)", "note": "Its own record has further notes.", "HSE06": 1.02, "DD-r²SCAN": 0.98, "HISS": 1.3, "r²SCAN": 0.68}], "agreement": {"margin": 0.03, "all methods": {"on_each_member's_sign": {"agree": 2, "disagree": 0}, "on_each_pair's_order": {"agree": 1, "disagree": 0}}, "DD-r²SCAN against HSE06": {"on_each_member's_sign": {"agree": 2, "disagree": 0}, "on_each_pair's_order": {"agree": 1, "disagree": 0}, "mean_difference": -0.05, "mean_absolute_difference_as_percent_of_the_mean_size": 5.6, "mean_absolute_difference_in_changes_between_members_as_percent_of_their_mean_size": 7.4}, "HISS against HSE06": {"on_each_member's_sign": {"agree": 2, "disagree": 0}, "on_each_pair's_order": {"agree": 1, "disagree": 0}, "mean_difference": 0.28, "mean_absolute_difference_as_percent_of_the_mean_size": 31.6, "mean_absolute_difference_in_changes_between_members_as_percent_of_their_mean_size": 0.0}, "r²SCAN against HSE06": {"on_each_member's_sign": {"agree": 2, "disagree": 0}, "on_each_pair's_order": {"agree": 1, "disagree": 0}, "mean_difference": -0.34, "mean_absolute_difference_as_percent_of_the_mean_size": 38.4, "mean_absolute_difference_in_changes_between_members_as_percent_of_their_mean_size": 0.0}}}, {"quantity": "the mean of the two charges' relaxation energies, in eV", "methods_and_checks": ["DFT, in supercells of 120 to 224 sites, with the screened hybrid HSE06, r²SCAN with 1/ε∞ of exact exchange (DD-r²SCAN), the middle-range hybrid HISS and plain r²SCAN. Each has its own band edges and its own curves, along the line between the two charges' minima. A small v is a vacancy. These missed their lab check: 20 in HSE06, mostly in GaN, were too large by 0.17 eV on average (53% of their mean), as an offset and not a factor, though changes within a host were good to 28%."], "members": [{"member": "(+2/+1)", "HSE06": 0.03, "DD-r²SCAN": 0.03, "HISS": 0.03, "r²SCAN": 0.02}, {"member": "(+1/0)", "note": "Its own record has further notes.", "HSE06": 0.01, "DD-r²SCAN": 0.02, "HISS": 0.01, "r²SCAN": 0.01}], "agreement": {"margin": 0.03, "all methods": {"on_each_member's_sign": {"agree": 0, "disagree": 0, "too_close_to_tell": 2}, "on_each_pair's_order": {"agree": 0, "disagree": 0, "too_close_to_tell": 1}}, "DD-r²SCAN against HSE06": {"on_each_member's_sign": {"agree": 0, "disagree": 0, "too_close_to_tell": 2}, "on_each_pair's_order": {"agree": 0, "disagree": 0, "too_close_to_tell": 1}, "mean_difference": 0.005, "mean_absolute_difference_as_percent_of_the_mean_size": null, "mean_absolute_difference_in_changes_between_members_as_percent_of_their_mean_size": null}, "HISS against HSE06": {"on_each_member's_sign": {"agree": 0, "disagree": 0, "too_close_to_tell": 2}, "on_each_pair's_order": {"agree": 0, "disagree": 0, "too_close_to_tell": 1}, "mean_difference": 0.0, "mean_absolute_difference_as_percent_of_the_mean_size": null, "mean_absolute_difference_in_changes_between_members_as_percent_of_their_mean_size": null}, "r²SCAN against HSE06": {"on_each_member's_sign": {"agree": 0, "disagree": 0, "too_close_to_tell": 2}, "on_each_pair's_order": {"agree": 0, "disagree": 0, "too_close_to_tell": 1}, "mean_difference": -0.005, "mean_absolute_difference_as_percent_of_the_mean_size": null, "mean_absolute_difference_in_changes_between_members_as_percent_of_their_mean_size": null}}}]}